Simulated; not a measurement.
{"formula": "CaMg30MnO32", "space_group": "P4/mmm", "property": "effective masses", "method": {"name": "r²SCAN+U without spin–orbit coupling or phonons, as the bare bands' conductivity masses, averaged over each edge's carriers at 300 K", "program": "The DFT code and BoltzTraP2 26.3.1", "known_error": "We have no test on magnets, whose masses depend strongly on the functional and the U."}, "notes": ["A carrier's mass is the harmonic mean over directions.", "The distance to the next band is the least at one k-point, among the states within 0.1 eV of the edge.", "A density-of-states mass is that of one band with both spins which would hold as many carriers.", "The moments are held in their order, which a real crystal may have lost at 300 K. Another order, even of nearly the same energy, can halve or double a heavy mass.", "Values are capped at 50 mₑ. A heavier mass is only rough, and the interpolation's noise can make it far too light.", "The calculated cell is nearly 32 copies of a smaller one. That folds the bands, so the next band can be the same one, brought from another wavevector.", "These masses can depend strongly on the U, and with the same U two codes differed by a quarter in one of our tests. Real carriers in such a crystal may hop as small polarons, which are left out.", "The remaining notes are on the crystal's structure and ground state.", "In our tests on oxides of divalent Mn or Ni, the gap in r²SCAN with a U was mostly too narrow, by up to 1.8 eV.", "r²SCAN+U can choose the wrong magnetic order, or give one to a crystal that really has none."], "caution": "The crystal's structure or ground state is in some doubt; see the notes after the results.", "values": {"electron_mass_mₑ": 0.37, "electron_density_of_states_mass_mₑ": 0.25, "effective_density_of_conduction_states_at_300_K_per_cm3": 3.2e+18, "distance_to_the_next_conduction_band_of_its_spin_eV": 1.04, "distance_to_the_conduction_bottom_of_the_other_spin_eV": 0.05, "hole_mass_mₑ": 2.6, "hole_masses_by_direction_mₑ": {"in the ab plane": "over 50", "along c": 0.88}, "hole_density_of_states_mass_mₑ": 3.6, "effective_density_of_valence_states_at_300_K_per_cm3": 1.7e+20, "distance_to_the_next_valence_band_of_its_spin_eV": 0.62, "distance_to_the_valence_top_of_the_other_spin_eV": 2.5}, "structure": {"cell": {"a": 8.475, "c": 8.478}, "sites": [["Ca", "1a", 0, 0, 0], ["Mg", "1c", 0.5, 0.5, 0], ["Mg", "1d", 0.5, 0.5, 0.5], ["Mg", "2e", 0, 0.5, 0.5], ["Mg", "2f", 0, 0.5, 0], ["Mg", "4j", 0.2531, 0.2531, 0], ["Mg", "4k", 0.2512, 0.2512, 0.5], ["Mg", "8s", 0.2543, 0, 0.2522], ["Mg", "8t", 0.2505, 0.5, 0.2503], ["Mn", "1b", 0, 0, 0.5], ["O", "2g", 0, 0, 0.2574], ["O", "2h", 0.5, 0.5, 0.2503], ["O", "4i", 0, 0.5, 0.2511], ["O", "4l", 0.2629, 0, 0], ["O", "4m", 0.2592, 0, 0.5], ["O", "4n", 0.2524, 0.5, 0], ["O", "4o", 0.2516, 0.5, 0.5], ["O", "8r", 0.2498, 0.2498, 0.2501]], "relaxed_in": "r²SCAN+U (U = 1.7 eV on Mn)", "starting_structure": "a calculated one from the Materials Project"}, "ground_state": {"method": "r²SCAN+U", "program": "dft", "energy_above_hull_meV_per_atom": 21, "magnetic_order": "ferromagnetic", "kind_of_order_is_decided_in_this_method": false}, "notes_on_the_results": {"notes": ["Holes: 55 mₑ in the ab plane and 0.88 along c, with a harmonic mean of 2.57. Their density-of-states mass, that of one band with both spins which would hold as many carriers as all their valleys do, is 3.64 mₑ. At the edge's own wavevector, the next band of its spin lies 0.72 eV lower. Among the states within 0.1 eV of the edge, that vertical distance falls to about 0.62 eV. The other spin's edge lies about 2.50 eV lower.", "The remaining notes are on the crystal's structure and ground state.", "The magnetic order is undecided, since the lowest states are too close to rank with confidence. The spins lie 8.5 Å or more apart and hardly couple, so they would be paramagnetic at all but the lowest temperatures.", "The gap depends on the order: in r²SCAN+U and on the same k-points, another state, with opposed spins and no net moment, has a gap that is 0.17 eV wider."]}, "run_times": {"this_property": ["r²SCAN+U single point with band energies, 8 runs (64 atoms, 128 k-points, spin-polarised): from 98 s (bands at 18 k-points) to 5.7 min (bands at 138 k-points) on 16 vCPUs (Intel Xeon), summing to 31 min.", "BoltzTraP2, band interpolation and Boltzmann transport (64 atoms, 3 bands, 350 irreducible k-points): 3 s on 4 vCPUs (AMD EPYC).", "Together these used 8.2 vCPU-hours."]}}